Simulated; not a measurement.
{"formula": "Sr3RhAu", "space_group": "P2_1/c", "property": "Bader charges", "method": {"name": "r²SCAN, with Bader's analysis of the density", "program": "our DFT code", "known_error": "In our tests on over 100 crystals, our DFT code's and VASP's mean charges of an element differed by 0.01 e in the median, and by about 0.3 e at most, in perchlorates, where our DFT code's match a calculation with all the electrons."}, "notes": ["Sites are numbered by element in the order of the structure's list, and are given only where an element's atoms differ by 0.05 e or more.", "A Bader charge is not an oxidation state: in a salt it's usually smaller, and in an alloy it also counts how the atoms share the space.", "Our own script averages the atoms' charges, and gives any maximum of the density on a bond between two like atoms of a non-metal or metalloid to those atoms.", "Electrons between the atoms, as in an electride, count as an atom's unless the density has a maximum there.", "The values leave out spin–orbit coupling."], "structure": {"cell": {"a": 9.345, "b": 7.885, "c": 8.84, "beta": 103.88}, "sites": [["Sr", "4e", 0.0478, 0.018, 0.2098], ["Sr", "4e", 0.2739, 0.6464, 0.0899], ["Sr", "4e", 0.3482, 0.1965, 0.9703], ["Rh", "4e", 0.0625, 0.1558, 0.5279], ["Au", "4e", 0.4152, 0.5417, 0.7895]], "relaxed_in": "r²SCAN", "starting_structure": "a calculated one from the Alexandria database"}, "values": {"mean_charges_e": {"Sr": 1.21, "Rh": -1.95, "Au": -1.68}, "charges_of_unlike_sites_e": {"Sr1": 1.18, "Sr2": 1.22, "Sr3": 1.23}, "mean_basin_volumes_Å3": {"Sr": 23.4, "Rh": 41.5, "Au": 46.5}}, "ground_state": {"method": "r²SCAN", "program": "our DFT code", "energy_above_hull_meV_per_atom": 22, "magnetic_order": "none"}, "run_times": {"this_property": ["Our DFT code, r²SCAN single point with Bader charges (20 atoms, 160 k-points): 75 s on 16 vCPUs (Intel Xeon)."]}}